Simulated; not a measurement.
{"step": "SiHF2* → SiHF* + F*", "face": "C49-TiSi₂(021)", "about": "Part of a network of reactions for the thermal atomic layer deposition of TiSi2 on itself. The slab was cut from the crystal at rev-vdW-DF2's lattice (a = 3.537, b = 13.585, c = 3.572 Å), and is 8.6 Å thick, with its lowest 56% of atoms held and Si outermost. In rev-vdW-DF2 it had the lowest surface energy, by only 0.1%, of 34 endings of 9 low-index faces that aren't polar, each in its smallest cell, at chemical potentials midway between those of the film's equilibria with its two neighbouring solids. In rev-vdW-DF2's tests of this slab with Cl, CO and an adatom, a finer k-mesh than the energies' moved an energy of adsorption by up to 0.010 eV (0.7%), a wider cell (where the site was the same) by 0.01 eV (0.8%), and more held layers by 0.04 eV (3.3%), where the percentages are of those energies' mean size. By rev-vdW-DF2's static energies this ending would take up more Si even at the film's Si-poor limit, so a lone fragment here binds to a face that would probably be partly covered. The solid TiSi2 of a cycle's reactions is the usual form, against which this one's static energy is -0.015 eV an atom in rev-vdW-DF2. The film is taken to be this form of the crystal, though it may grow in another, or be amorphous.", "method": "Plane-wave PAW DFT in our DFT code. rev-vdW-DF2 made the structures and vibrations, from starts that learned potentials proposed, and r²SCAN+rVV10, optB88-vdW and RPBE are single points on those structures. optB88-vdW is close kin to rev-vdW-DF2, so their agreement shows little, and RPBE has no dispersion, so it binds large fragments too weakly. A star marks what is adsorbed. Each fragment is alone in its cell on a clean face, where a film that grows is crowded and rough. Energies are electronic, with no zero-point energy unless they say so. The slab is Ti30Si60, with its lowest 50 atoms held, in a cell of 1.36 nm² by 25 Å, with a dipole correction. Its k-mesh is 2×2 shifted for structures and 3×3 for energies, which are extrapolated from a Gaussian smearing of 0.2 eV. Each energy had a search for lower electronic states. rev-vdW-DF2's also tested for a magnet, and the other methods have spin only where it found one. Wavenumbers are with the slab held still, so by the reduced mass the stretch of a bond to one of its atoms is too low, by up to about half where that atom is much the lighter. Reactants and products are each at their lowest found, and apart, from runs that aren't among those timed here. Atoms count as bonded within 1.22 times the sum of their covalent radii plus 0.1 Å, and hollows of different stacking aren't told apart.", "search": "The learned potential PET-MAD began 18 scans and 40 guesses with the bonds half made, and refined the lowest, which it also tried at 24 other places. Another learned potential climbed from 32 copies of the lowest tops. DFT tried 4 of the lowest paths, and a lower one may exist. Moves between sites and conformers are taken to be faster than the step. One calculator jumped between all these structures, which is the likely cause of any warning on its trajectory's energy.", "known_errors": ["Against 15 barriers of small molecules on Ru, Rh, Ir and NiAl, derived from measurements (three are those of functionals that match molecular beams, one of them RPBE), the mean absolute error was 0.41 eV (46% of the mean size) in rev-vdW-DF2, 0.50 (55%) in r²SCAN+rVV10, 0.35 (39%) in optB88-vdW and 0.16 (18%) in RPBE. On average rev-vdW-DF2 put the 7 from the gas 0.56 eV (77%) too low, the 5 splittings on the surface 0.29 eV (31%) too low and the 3 recombinations 0.28 eV (22%) too high. In rev-vdW-DF2, 29 differences between them of over 0.2 eV (0.87 on average) were 58% off, and 86% had the right sign. So rev-vdW-DF2 missed our pass mark (0.2 eV and 25%, with differences under 50% off and 85% right in sign). RPBE met it. Trends between faces are barely tested. No measured case had a halogen, a precursor or a large ligand, or was on Mo or a silicide.", "A random 162 steps were searched again on PET-MAD alone, about three times as hard and from another seed. In rev-vdW-DF2 its top was over 0.1 eV lower (about 14% of a typical barrier) in 24, and that much higher in 11. Only 10 of the lower ones were converged saddles that lead to the products, and those were at most 0.5 eV lower.", "As a test of the program alone, VASP made r²SCAN+rVV10 single points on the same structures for 1099 steps of smaller fragments without spin. Its barriers differed from our DFT code's by a mean 0.004 eV (0.6% of their mean size), and by at most 0.03."], "outcome": "The top is a saddle that was converged on DFT's forces, with a negative curvature along its mode. DFT relaxations from its two sides gave the structures before and after it. Those could stop at 0.05 eV/Å, so either may be a shelf and no true minimum.", "top_above_the_reactants_eV": {"rev-vdW-DF2": 0.74, "r²SCAN+rVV10": 0.87, "optB88-vdW": 0.76, "RPBE": 0.71, "range": "0.16 eV, 21% of their mean size (0.13 eV without RPBE)"}, "reaction_energy_eV": {"rev-vdW-DF2": 0.14, "r²SCAN+rVV10": 0.07, "optB88-vdW": 0.16, "RPBE": 0.12, "range": "0.09 eV, 73% of their mean size (0.09 eV without RPBE)", "signs": "agree"}, "rates": {"about": "By transition-state theory, at kT/h over the highest in free energy of the top and the two sides, with no tunnelling, diffusion or count of equivalent paths. Where two fragments meet, a constant is per site, and is to be multiplied by both coverages. The adsorbate's atoms vibrate harmonically on a rigid slab, with imaginary modes and those under 50 cm⁻¹ raised to that, which understates the entropy of what is loosely bound.", "°C": [200, 300, 400], "forward": {"rev-vdW-DF2_zero_point_change_to_the_top_eV": -0.04, "rev-vdW-DF2_prefactor_over_the_top_at_300_°C_per_s": "4.1e+12", "log10_rate_constant_per_s": {"rev-vdW-DF2": [5.1, 6.4, 7.4], "r²SCAN+rVV10": [3.7, 5.3, 6.4], "optB88-vdW": [4.9, 6.3, 7.3], "RPBE": [5.4, 6.7, 7.6], "range": [1.7, 1.4, 1.2], "range_without_RPBE": [1.4, 1.1, 1.0]}}, "backward": {"rev-vdW-DF2_zero_point_change_to_the_top_eV": 0.0, "rev-vdW-DF2_prefactor_over_the_top_at_300_°C_per_s": "5.0e+12", "log10_rate_constant_per_s": {"rev-vdW-DF2": [6.3, 7.4, 8.2], "r²SCAN+rVV10": [4.1, 5.7, 6.7], "optB88-vdW": [6.3, 7.4, 8.2], "RPBE": [6.4, 7.5, 8.3], "range": [2.3, 1.8, 1.6], "range_without_RPBE": [2.2, 1.7, 1.5]}}}, "in_rev-vdW-DF2": {"apart": {"SiHF2*": "Si to 1 Si and 1 Ti; H to 1 Ti", "F*": "F to 1 Si and 1 Ti", "SiHF*": "Si to 2 Si"}, "along_the_path": {"before": {"eV_against_the_top_on_the_structures_mesh": -0.18, "parting_Si2–F4_Å": 1.64, "bonded": "Si to 1 Si and 1 Ti"}, "top": {"eV_against_the_top_on_the_structures_mesh": 0.0, "parting_Si2–F4_Å": 1.89, "bonded": "Si to 2 Si and 1 Ti; F to 1 Si"}, "after": {"eV_against_the_top_on_the_structures_mesh": -0.32, "parting_Si2–F4_Å": 3.11, "bonded": "Si to 2 Si and 1 Ti; F to 1 Si"}}, "at_the_top": {"bonds_to_the_slab_Å": {"Si2–Ti(s)": [2.58], "Si2–Si(s)": [2.63, 2.85], "F4–Si(s)": [1.91]}, "own_bonds_Å": {"F1–Si2": 1.62, "Si2–H3": 1.49, "Si2–F4": 1.89}, "bader_charge_e": -0.63, "bader_charges_e": {"F1": -0.86, "Si2": 1.76, "H3": -0.65, "F4": -0.89}, "work_function_eV": {"clean": 4.95, "with_it": 5.18}, "d_band_centre_of_the_bonded_atoms_when_clean_eV": 1.01, "largest_move_of_a_slab_atom_Å": 0.09, "wavenumbers_cm-1": "66i 67 108 122 163 258 281 431 731 791 817 2153", "structure_Å": "F1 0.00 0.00 2.49; Si2 0.87 -0.79 1.38; H3 1.17 -2.12 1.97; F4 2.50 0.01 1.90; Ti(s) 0.59 -0.03 -1.08; Si(s) -1.07 -1.97 -0.34; Si(s) 2.95 0.11 0.04"}}, "run_times": ["a search for a fragment's poses with the learned potential PET-MAD (94 atoms): 554 s on 16 vCPUs (AMD EPYC).", "a search for a step's saddles with the learned potential PET-MAD (94 atoms): 1,549 s on 16 vCPUs (Intel Xeon).", "rev-vdW-DF2 search for a saddle and its ends in our DFT code, with the learned potential PET-MAD choosing the steps, 2 runs (94 atoms): 844 to 1,987 s each on 16 vCPUs (Intel Xeon).", "rev-vdW-DF2 relaxation of a slab in our DFT code (90 atoms): 52 s on 16 vCPUs (Intel Xeon).", "rev-vdW-DF2 single point on a slab in our DFT code, with a search for lower electronic states, 3 runs (90 to 94 atoms): 31 to 283 s each on 16 vCPUs (AMD EPYC, Intel Xeon).", "r²SCAN+rVV10 single point on a slab in our DFT code, with a search for lower electronic states, 2 runs (90 to 94 atoms): 119 to 145 s each on 16 vCPUs (AMD EPYC).", "optB88-vdW single point on a slab in our DFT code, with a search for lower electronic states, 2 runs (90 to 94 atoms): 33 to 51 s each on 16 vCPUs (AMD EPYC).", "RPBE single point on a slab in our DFT code, with a search for lower electronic states, 2 runs (90 to 94 atoms): 44 to 83 s each on 16 vCPUs (AMD EPYC).", "searches for saddles and their ends with a learned potential, and not DFT (94 atoms): 14 s on one shared H100.", "rev-vdW-DF2 force constants of an adsorbate by finite differences in our DFT code (94 atoms): 328 s on 16 vCPUs (AMD EPYC)."]}